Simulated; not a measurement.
{"title": "First ligand exchange, on chlorinated α-Al₂O₃(0001), with 5.1 terminal Cl and 5.1 bridging OH per nm²: SiMe₃(NMe₂) binds at O–H and loses NMe₂ as HNMe₂", "sort": "first ligand exchange", "process": "Steps of this sort occur in an inhibitor's adsorption for area-selective deposition. These molecules and this surface are one of many combinations that were calculated for comparison, and need not be a working process.", "equation": "O–H* + SiMe₃(NMe₂) → O–SiMe₃* + HNMe₂", "notation": "A star marks what is bound to the surface. Me is methyl and NMe₂ is dimethylamido.", "surface": "chlorinated α-Al₂O₃(0001), with 5.1 terminal Cl and 5.1 bridging OH per nm²", "molecules": ["SiMe₃(NMe₂), (dimethylamino)trimethylsilane (DMATMS)", "HNMe₂, dimethylamine"], "series": [{"series": "on several surfaces: SiMe₃(NMe₂) binds at X–H and loses NMe₂ as HNMe₂", "what_changes": "the surface", "here": "chlorinated α-Al₂O₃(0001), with 5.1 terminal Cl and 5.1 bridging OH per nm²"}, {"series": "on chlorinated α-Al₂O₃(0001), with 5.1 terminal Cl and 5.1 bridging OH per nm²: a precursor of Si binds at O–H and loses NMe₂ as HNMe₂", "what_changes": "the rest of the precursor", "here": "SiMe₃(NMe₂)"}], "method": {"slab": "The slab was cut from the bulk crystal, with 4 Al–O₃–Al layers, of which the lowest is held. One HCl was split at each outer Al. Its back has the same ending, which is held too. The cell has r²SCAN+rVV10's own lattice constants. For this record DFT relaxed all but the 49 held atoms of the slab's 168 (Al₅₆H₁₄O₈₄Cl₁₄), in a periodic cell of 12.58 by 12.58 Å at 120° (1.37 nm²) that is 30 Å high. Any DFT that went into making the slab beforehand, as for its lattice constants, was done in our DFT code, another plane-wave PAW code.", "dft": "Plane-wave PAW DFT in VASP 6.6.1, with a cutoff of 500 eV, the Γ point alone, Gaussian smearing of 0.01 eV and a dipole correction. Each gas is one molecule in a box, at the same cutoff. The PAW datasets are VASP's Al, C_GW_new, Cl_h, H_GW, N_GW_new, O_GW_new and Si, whose projectors are applied in real space on slabs. Structures were converged on r²SCAN+rVV10's own forces, to 0.03 eV/Å unless a doubt says otherwise, by our optimiser, in which a learned potential only chooses the next point. Each energy is then a single point from a fresh start, with its total moment held at a whole number. Where a closed shell on a slab had orbitals that polarise easily, or a narrow gap, a start with opposed moments was tried too, and a triplet if that won, if the gap was narrow or, in r²SCAN+rVV10, if one atom had filled and empty levels close together. A molecule with a small gap was tried at other total moments. Other methods began from r²SCAN+rVV10's moments, and on a slab kept an open shell's total. The lowest state is given, and that search can miss a lower one. The values in HSE06-D3(BJ), rev-vdW-DF2 and RPBE are such single points on r²SCAN+rVV10's structures, and not those methods' own minima or saddles. RPBE has no dispersion term, so can put a state that dispersion binds, as it does a large adsorbed molecule, far too high. Short launches in RPBE start each run, seed its spins, and print the charges of r²SCAN+rVV10's orbitals, which they then hold still. Their energies and forces, of which VASP can warn, aren't used.", "search": "Paths were searched with the potential PET-MAD (PET-MAD-S 1.6, learned from r²SCAN without spin), with D3(BJ) added. From 3 choices of reacting atoms it relaxed 427 poses with the bonds half made, tried to climb from 56 of them to saddles, and drove the bonds from 30 other starts, and found 32 paths, repeats included. The choices were of these sorts: at an OH bonded to three Al, with that group's own hydrogen; at an O atom bonded to three Al, with the proton of a neighbour, an OH bonded to three Al. A second learned potential made 146 further searches for saddles and relaxed 200 poses of the adsorbed gas. The path that is given began as the second potential's proposal. 7 of the lowest paths were then tried in DFT. The record gives one that runs downhill from the gas if there is one, and otherwise the lowest, preferring those without side reactions. Each saddle has a negative curvature in DFT, and was followed down on both sides. A lower path, or another reaction altogether, may exist. Any barrier between the gas and the path's start wasn't searched for in DFT.", "zero_point_terms": "They are harmonic, from the vibrations of 15 atoms at and around the reacting bonds, with all the others held. Each is for r²SCAN+rVV10's own states, and needn't suit a method whose value is between others. None is given for a value whose free molecule isn't wholly among those atoms. DFT's are from central differences of 0.03 Å, which soften the turning of an X–H, so that a free H₂'s or HF's reads up to about 200i cm⁻¹. "}, "known_errors": ["This sort of step missed our check against measurements. Against 4 measured apparent activation energies, of silanes with silica's OH and of water with Al–CH₃, with zero-point terms added, r²SCAN+rVV10 was off by 0.27 eV on average (31% of their mean size), and too low in 2. On the same structures the error was 0.26 eV (30%) in HSE06-D3(BJ), 0.28 eV (33%) in rev-vdW-DF2, 0.48 eV (56%) in RPBE. Of 5 differences over 0.3 eV between those cases, r²SCAN+rVV10 had the right sign in 3, and was off by 0.45 eV (55%) on average. One reference was measured in supercritical CO₂, and one is our slope through two measured rates. No barrier of a metal precursor, or on a nitride, was checked. As a rough test of energies, one molecule's ligand exchanges in r²SCAN+rVV10 released this share of a whole cycle's measured heat, which includes the film's condensation: 72% for Al₂O₃. These checks, and any counts of repeated searches, are from calculations in our DFT code, another code. On our DFT code's structures for 81 cases, VASP's barriers and energies differed from that code's by a mean 0.016 eV in r²SCAN+rVV10 (1.4% of their mean size), by 0.009 eV or less in HSE06-D3(BJ) and RPBE (under 1%), and by 0.031 eV in rev-vdW-DF2 (3%). In the 38 quickest of 64 cases that were repeated whole, r²SCAN+rVV10's values differed by a median 0.013 eV (1%). But three of those searches ended with another path or site, and had values up to fourfold, or 1.5 eV, apart.", "In 97 random steps of this kind, searched with one potential, a second search with twice the tries found a path more than 0.1 eV lower, or one with no barrier, in 16, where barriers averaged 0.9 eV. Three slower ones hadn't ended, and neither search can find a mechanism that wasn't among its routes.", "In our DFT code, a finer k-mesh moved barriers and reaction energies by under 0.01 eV on average (under 1%), and by 0.17 eV at most.", "Energies are electronic ones, extrapolated to no smearing, with no zero-point, thermal or entropy terms and no spin–orbit coupling. They hold for this slab and coverage, and the slab's size wasn't varied for this case."], "doubts": ["Some of these results are doubtful; see the notes after them."], "reacting_bonds": {"site_and_mechanism": "at an O atom bonded to three Al, with the proton of a neighbour, an OH bonded to three Al", "bonds_to_form": ["H158–N183", "Si169–O137"], "bonds_to_break": ["O141–H158"], "bonds_free_to_break_or_stay": ["Si169–N183"]}, "outcome": "Two saddles were found on the path. The path's largest rise is from intermediate 1 to the products apart.", "values": [{"quantity": "barrier", "definition": "The energy of saddle 2 less that of intermediate 1. It's the path's largest rise from a minimum to a later saddle.", "eV": {"r²SCAN+rVV10": 3.08, "HSE06-D3(BJ)": 2.98, "rev-vdW-DF2": 2.94, "RPBE": 4.17}, "agreement": "The slab's 3 methods with dispersion span 0.14 eV, or 5% of r²SCAN+rVV10's value.", "zero_point_term_to_add_eV": {"r²SCAN+rVV10": -0.07}}, {"quantity": "saddle's energy from the gas", "definition": "The energy of saddle 2 less that of the reactants apart. It's negative where the saddle lies below the gas's level.", "eV": {"r²SCAN+rVV10": 1.07, "HSE06-D3(BJ)": 0.96, "rev-vdW-DF2": 1.02, "RPBE": 3.0}, "agreement": "The slab's 3 methods with dispersion agree on the sign, and span 0.11 eV, or 10% of r²SCAN+rVV10's value. RPBE, without dispersion, has the same sign as r²SCAN+rVV10."}, {"quantity": "reverse barrier", "definition": "The energy of saddle 1 less that of intermediate 1. It's the largest such rise on the way back from the path's end.", "eV": {"r²SCAN+rVV10": 2.43, "HSE06-D3(BJ)": 2.38, "rev-vdW-DF2": 2.33, "RPBE": 3.44}, "agreement": "The slab's 3 methods with dispersion span 0.10 eV, or 4% of r²SCAN+rVV10's value.", "zero_point_term_to_add_eV": {"r²SCAN+rVV10": -0.19}}, {"quantity": "largest rise", "definition": "Each method's own largest rise from one state to a later one, between the reactants and the products, among the states that it calculated. In r²SCAN+rVV10 it's from intermediate 1 to the products apart.", "eV": {"r²SCAN+rVV10": 3.4, "HSE06-D3(BJ)": 3.26, "rev-vdW-DF2": 3.24, "RPBE": 4.17}, "agreement": "The slab's 3 methods with dispersion span 0.16 eV, or 5% of r²SCAN+rVV10's value."}, {"quantity": "adsorption energy", "definition": "The energy of the path's start less that of the reactants apart. It's negative where the gas binds, before it reacts. Only places near the reacting sites were searched.", "eV": {"r²SCAN+rVV10": -0.31, "HSE06-D3(BJ)": -0.38, "rev-vdW-DF2": -0.3, "RPBE": 0.22}, "agreement": "The slab's 3 methods with dispersion agree on the sign, and span 0.08 eV, or 26% of r²SCAN+rVV10's value. RPBE, without dispersion, has the opposite sign to r²SCAN+rVV10."}, {"quantity": "reaction energy", "definition": "The energy of the products apart less that of the reactants apart. It's negative where the step releases energy. The surface after was relaxed from this path's end, and may not be in its lowest form.", "eV": {"r²SCAN+rVV10": 1.39, "HSE06-D3(BJ)": 1.24, "rev-vdW-DF2": 1.33, "RPBE": 2.64}, "agreement": "The slab's 3 methods with dispersion agree on the sign, and span 0.15 eV, or 11% of r²SCAN+rVV10's value. RPBE, without dispersion, has the same sign as r²SCAN+rVV10."}, {"quantity": "reaction energy to the lowest product found", "definition": "The same equation's energy, to the lowest product of a separate search over sites and conformers, which a learned potential proposed and DFT relaxed. No path to that product was calculated. This case's series take this value. Its route or site, before it relaxed: at an OH bonded to three Al, with that group's own hydrogen. In it O145 is bonded to Si169, Al152 and Al120; Si169 is bonded to O145, C178, C170 and C174.", "eV": {"r²SCAN+rVV10": 1.18, "HSE06-D3(BJ)": 1.02, "rev-vdW-DF2": 1.12, "RPBE": 2.43}, "agreement": "The slab's 3 methods with dispersion agree on the sign, and span 0.16 eV, or 14% of r²SCAN+rVV10's value. RPBE, without dispersion, has the same sign as r²SCAN+rVV10."}, {"quantity": "reaction energy before anything leaves", "definition": "The energy of the path's end less that of the reactants apart.", "eV": {"r²SCAN+rVV10": 1.05, "HSE06-D3(BJ)": 0.91, "rev-vdW-DF2": 1.01, "RPBE": 2.83}, "agreement": "The slab's 3 methods with dispersion agree on the sign, and span 0.14 eV, or 13% of r²SCAN+rVV10's value. RPBE, without dispersion, has the same sign as r²SCAN+rVV10."}, {"quantity": "desorption energy of what leaves", "definition": "The energy of the products apart less that of the path's end. It includes the surface's relaxation afterwards, and no barrier to it was searched for.", "eV": {"r²SCAN+rVV10": 0.35, "HSE06-D3(BJ)": 0.33, "rev-vdW-DF2": 0.31, "RPBE": -0.19}, "agreement": "The slab's 3 methods with dispersion agree on the sign, and span 0.04 eV, or 11% of r²SCAN+rVV10's value. RPBE, without dispersion, has the opposite sign to r²SCAN+rVV10."}], "rate_constants": {"about": "log₁₀ of rates in s⁻¹ over one saddle at one site, by harmonic transition-state theory. Each takes its method's energies, and r²SCAN+rVV10's quantum vibrations of the atoms that the zero-point terms cover, with those under 50 cm⁻¹ raised to that. The spread is that of the methods with dispersion. It isn't the whole error, since tunnelling, other paths, anharmonic motion and the other atoms' entropy are left out. None is given where a barrier is too low for the theory, or from a molecule that the method binds by under 3kT. They haven't been checked against measurements, and aren't rates of growth or etching.", "tables": [{"of": "Backwards from intermediate 1 over saddle 1. The molecule can desorb instead, so this doesn't rank gases by how readily they react.", "rates": [{"celsius": 100, "log10_per_second": {"r²SCAN+rVV10": -17.4, "HSE06-D3(BJ)": -16.8, "rev-vdW-DF2": -16.0, "RPBE": -31.1}, "spread_in_decades": 1.4}, {"celsius": 200, "log10_per_second": {"r²SCAN+rVV10": -10.9, "HSE06-D3(BJ)": -10.4, "rev-vdW-DF2": -9.8, "RPBE": -21.7}, "spread_in_decades": 1.1}, {"celsius": 300, "log10_per_second": {"r²SCAN+rVV10": -6.6, "HSE06-D3(BJ)": -6.2, "rev-vdW-DF2": -5.8, "RPBE": -15.5}, "spread_in_decades": 0.8}, {"celsius": 400, "log10_per_second": {"r²SCAN+rVV10": -3.6, "HSE06-D3(BJ)": -3.3, "rev-vdW-DF2": -2.9, "RPBE": -11.2}, "spread_in_decades": 0.7}]}]}, "notes": ["Where two minima follow each other on the path, the saddle between them wasn't located. They can differ in conformation or in bonding.", "HSE06-D3(BJ)'s exact exchange is on VASP's coarser grid (PRECFOCK = Fast). "], "states": {"about": "All of these are r²SCAN+rVV10's, unless a key names another method. An atom's number is its place in the cell, and a bonded neighbour is any atom within about 1.3 times the sum of the covalent radii, which at a saddle can be a mere contact. Energies count from the surface before the step, with any arriving gas far away. An imaginary wavenumber is from DFT's curvature along a direction that the optimiser's model gave, so its size is roughly a lower limit. Stiff vibrations are the harmonic ones above 1300 cm⁻¹, of the atoms around the reacting bonds alone. A slab's gap and edges are those of the whole thin slab at its k-points, surface states and underside included, so they aren't the material's own. Where a molecule has no bound empty level, its LUMO is a state of its box. The dipole is the whole cell's, and is positive where its positive end is on top. Bader's charges are from VASP's smooth valence density, in basins that critic2 found, and in tests lay up to 0.23 e from those of our DFT code (about 6% of Si's, and 10% of H's). ", "in_order": [{"state": "the surface before the step", "is": "a minimum", "lengths_Å": {"O141–H158": 0.97}, "stiff_vibrations_per_cm": [3602], "bonded_neighbours_Å": {"O137": "Al154 1.74, Al121 1.78, Al115 1.88", "O141": "H158 0.97, Al151 1.84, Al122 1.92, Al115 2.11", "H158": "O141 0.97"}, "bader_charges_e": {"O137": -1.65, "O141": -1.53, "H158": 0.67}, "gap_eV": {"r²SCAN+rVV10": 5.96, "HSE06-D3(BJ)": 6.88}, "band_edges_from_the_vacuum_eV": {"r²SCAN+rVV10": {"highest_filled": -8.76, "lowest_empty": -2.81}, "HSE06-D3(BJ)": {"highest_filled": -9.46, "lowest_empty": -2.58}}, "dipole_e_Å": -0.01}, {"state": "the arriving gas", "is": "a molecule of SiC₅H₁₅N", "lengths_Å": {"Si169–N183": 1.73}, "bonded_neighbours_Å": {"Si169": "N183 1.73, C170 1.87, C174 1.87, C178 1.88", "N183": "C182 1.45, C184 1.45, Si169 1.73"}, "bader_charges_e": {"Si169": 2.87, "N183": -1.52}, "homo_lumo_gap_eV": {"r²SCAN+rVV10": 4.74, "HSE06-D3(BJ)": 5.12}}, {"state": "the path's start", "is": "a minimum", "energy_eV": -0.31, "lengths_Å": {"H158–N183": 5.07, "Si169–O137": 7.05, "O141–H158": 0.97, "Si169–N183": 1.73}, "stiff_vibrations_per_cm": [3603], "bonded_neighbours_Å": {"O137": "Al154 1.74, Al121 1.78, Al115 1.88", "O141": "H158 0.97, Al151 1.84, Al122 1.92, Al115 2.10", "H158": "O141 0.97", "Si169": "N183 1.73, C174 1.87, C178 1.87, C170 1.87", "N183": "C184 1.44, C182 1.44, Si169 1.73"}, "bader_charges_e": {"O137": -1.65, "O141": -1.53, "H158": 0.66, "Si169": 2.88, "N183": -1.56, "sum over the atoms from the gas": 0.01}, "gap_eV": {"r²SCAN+rVV10": 2.17, "HSE06-D3(BJ)": 3.09}, "dipole_e_Å": 0.03}, {"state": "saddle 1", "is": "a saddle", "energy_eV": 0.42, "lengths_Å": {"H158–N183": 1.54, "Si169–O137": 5.41, "O141–H158": 1.15, "Si169–N183": 1.84}, "angles_deg": {"O141–H158–N183": 169, "Si169–N183–H158": 119, "N183–Si169–O137": 68}, "imaginary_wavenumber_per_cm": 571, "stiff_vibrations_per_cm": [1575], "bonded_neighbours_Å": {"O137": "Al154 1.74, Al121 1.78, Al115 1.88", "O141": "H158 1.15, Al151 1.78, Al122 1.93", "H158": "O141 1.15", "Si169": "N183 1.84, C178 1.84, C174 1.86, C170 1.87", "N183": "C182 1.48, C184 1.48, Si169 1.84"}, "bader_charges_e": {"O137": -1.65, "O141": -1.55, "H158": 0.59, "Si169": 2.83, "N183": -1.43}, "gap_eV": {"r²SCAN+rVV10": 5.21, "HSE06-D3(BJ)": 6.07}, "dipole_e_Å": 0.77, "other_bonds_since_the_reactants": "Al115–O141 parted"}, {"state": "intermediate 1", "is": "a minimum", "energy_eV": -2.01, "lengths_Å": {"H158–N183": 1.03, "Si169–O137": 6.48, "O141–H158": 4.21, "Si169–N183": 1.88}, "stiff_vibrations_per_cm": [1320, 1408, 3248], "bonded_neighbours_Å": {"O137": "Al154 1.72, Al121 1.78, Al115 1.90", "O141": "Al151 1.73, Al122 1.79, Al115 1.87", "H158": "N183 1.03", "Si169": "C178 1.84, C174 1.85, C170 1.86, N183 1.88", "N183": "H158 1.03, C184 1.49, C182 1.49, Si169 1.88"}, "bader_charges_e": {"O137": -1.65, "O141": -1.65, "H158": 0.52, "Si169": 2.82, "N183": -1.41}, "gap_eV": {"r²SCAN+rVV10": 5.6, "HSE06-D3(BJ)": 6.05}, "dipole_e_Å": 2.16}, {"state": "intermediate 2", "is": "a minimum", "energy_eV": -1.12, "lengths_Å": {"H158–N183": 1.02, "Si169–O137": 5.39, "O141–H158": 7.31, "Si169–N183": 1.95}}, {"state": "saddle 2", "is": "a saddle", "energy_eV": 1.07, "lengths_Å": {"H158–N183": 1.02, "Si169–O137": 1.97, "O141–H158": 6.06, "Si169–N183": 2.66}, "angles_deg": {"O141–H158–N183": 102, "Si169–N183–H158": 95, "N183–Si169–O137": 169}, "stiff_vibrations_per_cm": [1450, 3464], "bonded_neighbours_Å": {"O137": "Al154 1.78, Al121 1.96, Si169 1.97", "O141": "Al151 1.74, Al122 1.81, Al115 1.84", "H158": "N183 1.02", "Si169": "C178 1.85, C174 1.86, C170 1.89, O137 1.97", "N183": "H158 1.02, C182 1.46, C184 1.47"}, "bader_charges_e": {"O137": -1.65, "O141": -1.65, "H158": 0.42, "Si169": 2.76, "N183": -1.16}, "gap_eV": {"r²SCAN+rVV10": 5.03, "HSE06-D3(BJ)": 5.94}, "dipole_e_Å": 1.06, "other_bonds_since_the_reactants": "Al115–O137 parted"}, {"state": "the path's end", "is": "a minimum", "energy_eV": 1.05, "lengths_Å": {"H158–N183": 1.02, "Si169–O137": 1.85, "O141–H158": 6.49, "Si169–N183": 3.16}, "stiff_vibrations_per_cm": [1463, 3475], "bonded_neighbours_Å": {"O137": "Al154 1.80, Al121 1.99, Si169 1.85", "O141": "Al151 1.74, Al122 1.81, Al115 1.83", "H158": "N183 1.02", "Si169": "C178 1.85, C174 1.86, C170 1.89, O137 1.85", "N183": "H158 1.02, C182 1.46, C184 1.46"}, "bader_charges_e": {"O137": -1.66, "O141": -1.65, "H158": 0.4, "Si169": 2.8, "N183": -1.14}, "gap_eV": {"r²SCAN+rVV10": 4.17, "HSE06-D3(BJ)": 5.12}, "dipole_e_Å": 0.83, "other_bonds_since_the_reactants": "Al115–O137 parted"}, {"state": "the surface after the step", "is": "a minimum", "lengths_Å": {"Si169–O137": 1.8}, "bonded_neighbours_Å": {"O137": "Si169 1.80, Al154 1.81, Al121 2.02", "O141": "Al151 1.74, Al122 1.81, Al115 1.83", "Si169": "O137 1.80, C178 1.85, C174 1.86, C170 1.89"}, "bader_charges_e": {"O137": -1.67, "O141": -1.65, "Si169": 2.81}, "gap_eV": {"r²SCAN+rVV10": 5.5, "HSE06-D3(BJ)": 6.37}, "band_edges_from_the_vacuum_eV": {"r²SCAN+rVV10": {"highest_filled": -7.78, "lowest_empty": -2.29}, "HSE06-D3(BJ)": {"highest_filled": -8.43, "lowest_empty": -2.06}}, "dipole_e_Å": 0.45, "other_bonds_since_the_reactants": "Al115–O137 parted"}, {"state": "the leaving gas", "is": "a molecule of C₂H₇N", "lengths_Å": {"H158–N183": 1.01}, "stiff_vibrations_per_cm": [1474, 3487], "bonded_neighbours_Å": {"H158": "N183 1.01", "N183": "H158 1.01, C184 1.45, C182 1.45"}, "bader_charges_e": {"H158": 0.39, "N183": -1.14}, "homo_lumo_gap_eV": {"r²SCAN+rVV10": 5.13, "HSE06-D3(BJ)": 5.61}}]}, "structures": {"about": "Positions in Å of the reacting groups and the atoms that hold them, with the vacuum along +z. The slab is periodic in its plane, so two bonded atoms may be printed a cell apart. The minima and saddles are r²SCAN+rVV10's.", "the path's start": "Al115 7.15 -1.04 14.00; Al121 8.14 1.47 14.33; Al122 9.04 -3.20 14.33; O137 6.98 0.41 15.18; O141 8.67 -1.61 15.34; Al151 10.03 -0.49 15.88; Al154 5.54 1.06 15.89; H158 8.13 -1.71 16.14; Si169 9.43 -0.36 21.75; C170 9.11 -0.72 23.56; H171 10.02 -1.08 24.05; H172 8.78 0.17 24.10; H173 8.34 -1.49 23.68; C174 10.75 0.96 21.60; H175 10.38 1.89 22.04; H176 10.99 1.16 20.55; H177 11.67 0.70 22.12; C178 7.84 0.27 20.99; H179 7.98 0.55 19.94; H180 7.50 1.17 21.53; H181 7.02 -0.45 21.04; C182 9.03 -2.81 20.50; N183 9.95 -1.76 20.88; C184 11.33 -2.15 20.72; H185 8.00 -2.51 20.65; H186 9.20 -3.73 21.08; H187 9.15 -3.07 19.43; H188 12.00 -1.33 20.97; H189 11.54 -2.44 19.68; H190 11.59 -3.01 21.36", "saddle 1": "Al115 7.08 -1.01 13.95; Al121 8.13 1.46 14.32; Al122 9.08 -3.16 14.54; O137 6.98 0.41 15.18; O141 8.91 -1.79 15.89; Al151 10.09 -0.46 15.93; Al154 5.51 1.07 15.85; H158 8.97 -2.17 16.97; Si169 8.65 -1.76 19.85; C170 7.71 -2.94 20.94; H171 8.31 -3.79 21.27; H172 7.41 -2.39 21.84; H173 6.79 -3.32 20.48; C174 10.04 -1.07 20.89; H175 9.57 -0.59 21.76; H176 10.65 -0.31 20.39; H177 10.70 -1.85 21.26; C178 7.52 -0.45 19.20; H179 8.05 0.36 18.68; H180 6.95 0.01 20.02; H181 6.80 -0.88 18.51; C182 8.84 -4.06 18.40; N183 9.32 -2.66 18.39; C184 10.81 -2.68 18.42; H185 7.78 -4.10 18.59; H186 9.37 -4.66 19.14; H187 9.01 -4.51 17.42; H188 11.21 -1.70 18.63; H189 11.18 -3.01 17.45; H190 11.18 -3.39 19.17", "saddle 2": "Al115 7.24 -1.22 13.94; Al121 8.11 1.52 14.52; Al122 9.05 -3.16 14.34; O137 7.05 0.92 16.05; O141 8.60 -1.59 15.12; Al151 9.93 -0.70 15.79; Al154 5.29 1.24 16.08; H158 8.10 0.61 20.75; Si169 7.53 1.25 17.94; C170 6.57 2.86 18.19; H171 7.30 3.63 18.47; H172 5.96 3.29 17.39; H173 5.86 2.76 19.01; C174 9.32 1.73 18.09; H175 9.36 2.65 18.67; H176 9.84 1.92 17.15; H177 9.89 0.96 18.62; C178 6.99 -0.42 18.54; H179 6.68 -1.04 17.71; H180 6.17 -0.37 19.25; H181 7.84 -0.92 19.01; C182 6.42 1.62 21.25; N183 7.72 1.53 20.58; C184 8.65 2.53 21.14; H185 5.71 0.93 20.80; H186 6.03 2.64 21.13; H187 6.49 1.42 22.32; H188 9.66 2.34 20.79; H189 8.65 2.52 22.24; H190 8.35 3.52 20.81", "the path's end": "Al115 7.24 -1.22 13.93; Al121 8.12 1.52 14.51; Al122 9.04 -3.16 14.34; O137 7.04 0.91 16.06; O141 8.59 -1.59 15.11; Al151 9.93 -0.70 15.79; Al154 5.27 1.25 16.09; H158 8.18 0.84 21.12; Si169 7.55 1.26 17.81; C170 6.61 2.86 18.17; H171 7.34 3.65 18.38; H172 5.89 3.28 17.46; H173 6.03 2.71 19.08; C174 9.33 1.74 18.06; H175 9.30 2.53 18.81; H176 9.86 2.13 17.19; H177 9.92 0.91 18.46; C178 7.02 -0.28 18.69; H179 6.56 -1.00 18.00; H180 6.28 -0.06 19.46; H181 7.88 -0.77 19.13; C182 6.59 2.01 21.57; N183 7.87 1.78 20.91; C184 8.88 2.73 21.36; H185 5.85 1.28 21.23; H186 6.23 3.01 21.31; H187 6.65 1.95 22.67; H188 9.86 2.46 20.96; H189 8.96 2.79 22.46; H190 8.62 3.73 21.00"}, "notes_on_the_results": {"doubts": ["Intermediate 2 lies 0.89 eV above intermediate 1. No path up to it was converged, so a higher saddle may lie there.", "Another proposed path, which might be lower, came to nothing in DFT. What stays took another site.", "The barrier counts from intermediate 1, in which a bond has already changed, and which lies 1.70 eV below the whole adsorbed gas."]}, "run_times": ["search for the step's paths with the learned potential PET-MAD and D3(BJ), 2 runs (190 atoms): 7,141 to 17,774 s each on 16 vCPUs (AMD EPYC, Intel Xeon).", "first guesses at the step's saddles with the learned potential PET-MAD and D3(BJ), 2 runs (190 atoms): 708 to 935 s each on 16 vCPUs (AMD EPYC, Intel Xeon).", "searches for saddles and their ends with a learned potential, and not DFT, 6 runs (190 atoms): 22 to 360 s each on one shared H100.", "turning groups about their bonds, with no energies, 2 runs: 4 to 7 s each on 4 vCPUs (AMD EPYC).", "relaxations with a learned potential, and not DFT, 3 runs (180 to 190 atoms): 30 to 44 s each on one shared H100.", "checks of the proposed structures with the learned potential PET-MAD and D3(BJ), 3 runs (190 atoms): 75 to 388 s each on 8 vCPUs (AMD EPYC, Intel Xeon).", "r²SCAN+rVV10 relaxation in VASP, with the learned potential PET-MAD choosing the steps, 15 runs (168 to 190 atoms): 545 to 3,997 s each on 32 vCPUs (AMD EPYC, Intel Xeon).", "r²SCAN+rVV10 single point in VASP, after a rough start in RPBE, 21 runs (168 to 190 atoms): 303 to 926 s each on 32 vCPUs (AMD EPYC, Intel Xeon).", "r²SCAN+rVV10 relaxation of a molecule in VASP, with the learned potential PET-MAD choosing the steps, 4 runs (10 to 22 atoms): 143 to 1,838 s each on 8 vCPUs (AMD EPYC).", "r²SCAN+rVV10 single point of a molecule in VASP, after a rough start in RPBE, 4 runs (10 to 22 atoms): 116 to 244 s each on 8 vCPUs (AMD EPYC).", "r²SCAN+rVV10 search for saddles and their ends in VASP, with the learned potential PET-MAD choosing the steps, 2 runs (190 atoms): 62,886 to 86,455 s each on 32 vCPUs (AMD EPYC).", "search for the lowest product with the learned potential PET-MAD and D3(BJ) (190 atoms): 969 s on 16 vCPUs (AMD EPYC).", "relaxations with the learned potential PET-MAD and D3(BJ) (180 atoms): 195 s on 16 vCPUs (Intel Xeon).", "rev-vdW-DF2 single point of a molecule in VASP, after a rough start in RPBE, 2 runs (10 to 22 atoms): 66 to 774 s each on 8 vCPUs (AMD EPYC).", "RPBE single point of a molecule in VASP, after a rough start in RPBE, 2 runs (10 to 22 atoms): 33 to 470 s each on 8 vCPUs (AMD EPYC).", "HSE06-D3(BJ) single point of a molecule in VASP, after a rough start in RPBE, 2 runs (10 to 22 atoms): 47 to 211 s each on 8 vCPUs (AMD EPYC).", "rev-vdW-DF2 single point in VASP, after a rough start in RPBE, 10 runs (168 to 190 atoms): 280 to 825 s each on 16 vCPUs (AMD EPYC, Intel Xeon).", "RPBE single point in VASP, after a rough start in RPBE, 10 runs (168 to 190 atoms): 252 to 571 s each on 16 vCPUs (AMD EPYC, Intel Xeon).", "HSE06-D3(BJ) single point in VASP, after a rough start in RPBE, 10 runs (168 to 190 atoms): 712 to 1,677 s each on 32 vCPUs (AMD EPYC, Intel Xeon).", "r²SCAN+rVV10 force constants by finite differences in VASP, 9 runs (168 to 190 atoms): 6,372 to 13,923 s each on 32 vCPUs (AMD EPYC, Intel Xeon).", "r²SCAN+rVV10 force constants by finite differences in VASP, 2 runs (10 to 22 atoms): 1,326 to 4,132 s each on 8 vCPUs (AMD EPYC)."]}